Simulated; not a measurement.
{"formula": "Ba3SiO", "space_group": "C2/m", "property": "plasma frequency and Fermi velocity", "method": {"name": "r²SCAN+rVV10", "program": "The DFT code and BoltzTraP2 26.3.1", "known_error": "In our tests on 28 metals, its plasma frequencies missed the measured ones by 13% in the median and were mostly too high, most of all in the magnets Fe and FeSn, at 1.7 and 2.6 times the measured."}, "notes": ["BoltzTraP2 interpolated the bands from 463 irreducible k-points. The sums over the Fermi surface are at 300 K, without spin–orbit coupling, averaged over magnetic domains. The plasma frequency is Drude's, unscreened. All electrons are taken to have one mean free path λ, which isn't calculated. Correlations that make electrons heavier are left out.", "These are the figures of the magnetic order that is given, and can change much with that order."], "caution": "Some of these results are doubtful; see the notes after them.", "values": {"plasma_frequency_eV": 0.65, "rms_fermi_velocity_1e5_m_per_s": 1.73, "resistivity_times_mean_free_path_1e-16_ohm_m2": 211, "lowest_plasma_frequency_eV": 0.49, "highest_plasma_frequency_eV": 0.78, "resistivity_times_mean_free_path_along_best_axis_1e-16_ohm_m2": 153, "resistivity_times_mean_free_path_along_worst_axis_1e-16_ohm_m2": 353}, "structure": {"cell": {"a": 14.901, "b": 4.877, "c": 10.299, "beta": 106.11}, "sites": [["Ba", "4i", -0.0035, 0, 0.3088], ["Ba", "4i", 0.2448, 0, 0.6617], ["Ba", "4i", 0.3458, 0, 0.0667], ["Si", "4i", 0.4142, 0, 0.4686], ["O", "4i", 0.1949, 0, 0.8752]], "relaxed_in": "r²SCAN+rVV10", "starting_structure": "a calculated one from the Alexandria database"}, "ground_state": {"method": "r²SCAN+rVV10", "program": "dft", "energy_above_hull_meV_per_atom": null, "magnetic_order": "antiferromagnetic"}, "notes_on_the_results": {"notes": ["The plasma frequency is 0.78 eV at 13° from the normal to the bc plane, 0.65 along b and 0.49 at 13° from c, with a root mean square of 0.65. On their own k-mesh, these sums have 0.20 states per eV and atom at the Fermi level.", "The resistivity times λ is 153 × 10⁻¹⁶ Ω m² at 7° from the normal to the bc plane, 207 along b and 353 at 7° from c, with a harmonic mean of 211.", "In this method it has few carriers, whose number rests on a slight overlap of the bands, so these figures are only rough.", "The remaining notes are on the crystal's structure and ground state.", "The crystal's strongest bonds, judged by their lengths, formed layers before its relaxation, and now form a three-dimensional network.", "The spin density's absolute value adds up to 0.61 μB per formula unit, and the moments within atomic spheres, without their signs, to 0.04. Before it's relaxed, this state lies 8.3 meV per atom below the one without spin. Another pattern of the spins is too close in energy to rank, so the pattern is in doubt, and with it the bands near the Fermi level. DFT often gives a metal weak moments that the real one lacks, so this one's may not be real.", "The energy above the hull has no value, since the competing phases weren't searched for spins that no one atom holds, which could lower them too. The crystal's state without spin lies at least 116 meV per atom above the hull, by our list of measured and predicted phases in the same method, and perhaps much more. Another structure of this formula, one from the Materials Project in space group Pnma, lies 116 meV per atom below the crystal's state without spin."]}, "run_times": {"this_property": ["r²SCAN+rVV10 single point with band energies, 5 runs (20 atoms, 144 k-points, spin-polarised): from 2.8 min (bands at 320 k-points) to 9.4 min (bands at 62 k-points) on 16 vCPUs (Intel Xeon), summing to 26 min.", "BoltzTraP2, band interpolation and Boltzmann transport, 3 runs (20 atoms, 14 bands): from 3 s (62 irreducible k-points) to 6 s (463 irreducible k-points) on 4 vCPUs (AMD EPYC), summing to 13 s.", "Together these used 7.0 vCPU-hours."]}}